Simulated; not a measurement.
{"formula": "Fe2AlB2", "space_group": "P4/mbm", "property": "relaxed structure and formation energy", "method": {"name": "r²SCAN", "program": "dft", "known_error": "On magnetic metals in our tests, it missed measured formation enthalpies by 0.08 eV per atom and volumes by 2% on average. Its competing phases and elements may have used one too. Put on one zero, their energies agreed within 0.13 meV per atom in nine of ten, but about one magnetic run in fifty ended in another state."}, "notes": ["A learned potential took the relaxation's first steps, and DFT finished it. No distortion of lower symmetry was looked for, except any that an order of spins or orbitals brings, so the crystal may be unstable against one.", "The hull is built from a list of measured and predicted phases of these elements, in the same method. Most of those were relaxed by a learned potential and then loosely by DFT, which in a few left the potential's cell as it was.", "In our tests the cohesive energies of 22 transition metals missed by 0.4 eV per atom on average, and a compound carries its elements' errors in proportion.", "The states at the Fermi level are averaged over about 0.1 eV.", "The formation energy is relative to ferromagnetic bcc Fe, fcc Al and α-rhombohedral B.", "r²SCAN puts the magnetic metals Cr, Fe and Co too low in energy beside many of their compounds, so one that has been made can seem unstable, most of all where that element is among its competing phases. In our tests, the formation energies of CoSb, Co₂P, Zr₂Co, HfCo₂, FeGe, FeSi and Cr₃Si lay about 0.1 to 0.2 eV per atom above measured ones, but those of Pt's alloys with Cr or Fe (CrPt₃, FePt, FePt₃ and Fe₃Pt) lay about as far below.", "r²SCAN can give a metal moments that are too large, or that the real one lacks, and can choose the wrong order."], "structure": {"cell": {"a": 5.546, "c": 2.861}, "sites": [["Fe", "4g", 0.1736, 0.6736, 0], ["Al", "2b", 0, 0, 0.5], ["B", "4h", 0.3875, 0.8875, 0.5]], "relaxed_in": "r²SCAN", "before_relaxation": {"source": "a calculated one from the Alexandria database", "space_group": "P4/mbm", "cell": {"a": 5.586, "c": 2.854}, "sites": [["Fe", "4g", 0.1727, 0.6727, 0], ["Al", "2b", 0, 0, 0.5], ["B", "4h", 0.3877, 0.8877, 0.5]]}}, "values": {"formation_energy_eV_per_atom": -0.296, "energy_above_hull_meV_per_atom": 23, "cohesive_energy_eV_per_atom": 5.36, "band_gap_eV": 0.0, "states_at_fermi_level_per_eV_per_atom": 0.1, "unenhanced_sommerfeld_coefficient_mJ_per_K2_per_mol_of_atoms": 0.24, "density_g_per_cm3": 6.05, "volume_Å3_per_atom": 8.8, "magnetic_order": "ferromagnetic", "kind_of_order_is_decided_in_this_method": true, "net_moment_μB_per_formula_unit": 2.99, "dimensions_of_bonding": 3, "is_polar": false, "nearest_neighbours_Å": {"B–B": 1.76, "Fe–B": 2.16, "Al–B": 2.24}, "neighbours": {"Fe": "6 B (4 at 2.16 and 2 at 2.20 Å), 4 Al at 2.50 Å and 7 Fe (1 at 2.72, 2 at 2.86 and 4 at 2.90 Å)", "Al": "4 B at 2.24 Å, 8 Fe at 2.50 Å and 2 Al at 2.86 Å", "B": "1 B at 1.76 Å, 6 Fe (4 at 2.16 and 2 at 2.20 Å) and 2 Al at 2.24 Å"}, "lowest_mixture_of_other_formulas": [{"formula": "Fe3Al2B2", "space_group": "P2/m", "share_of_atoms": 0.664, "formation_energy_eV_per_atom": -0.291, "structure_is_from": "OQMD"}, {"formula": "FeB", "space_group": "Cmcm", "share_of_atoms": 0.231, "formation_energy_eV_per_atom": -0.265, "structure_is_from": "the Materials Project"}, {"formula": "Al3B28", "space_group": "P1", "share_of_atoms": 0.105, "formation_energy_eV_per_atom": -0.039, "structure_is_by_analogy": true}], "energy_above_that_mixture_meV_per_atom": -37}, "measured": ["Measured on Al(FeB)2 (Cmmm): band gap 0 eV (metallic, no gap).", "Measured on Al(FeB)2 (Cmmm): saturation moment per atom 0.48 μB (2 K, saturation magnetisation).", "Measured on AlFe2B2 (orthorhombic AlFe2B2 type, Cmmm): saturation moment per atom 0.5 μB (powder, SQUID magnetometry).", "Measured on AlFe2B2 (Cmmm): volume 9.28 Å³/atom (diffraction)."], "notes_on_the_results": {"notes": ["The crystal lies 23 meV per atom above another structure of this formula, one from our own calculations in space group Pbam. That structure has a formation energy of −0.319 eV per atom and 8.9 Å³ per atom, and is listed with 20 atoms in its primitive cell. On its own mesh of k-points, that structure's gap is zero in r²SCAN.", "Another structure of this formula, a measured one (COD 1530233) in space group Cmmm, lies 18 meV per atom below the crystal.", "Its electrons could fill whole bands, but these overlap the next by at least 1.00 eV."]}, "run_times": {"relaxation_and_ground_state": ["The learned potential PET-OMat, first guess at the structure, which DFT may not use (10 atoms): 7 s on 4 vCPUs (Intel Xeon).", "r²SCAN single point, 12 runs (10 atoms): from 7 s (504 k-points, light settings) to 20 s (448 k-points, spin-polarised, light settings) on 4 vCPUs (AMD EPYC), summing to 2.5 min.", "r²SCAN single point, 13 runs (spin-polarised): from 5 s (20 atoms, 256 k-points, light settings) to 26 s (40 atoms, 294 k-points) on 16 vCPUs, summing to 2.3 min.", "r²SCAN relaxation, 4 runs (spin-polarised): from 9 s (10 atoms, 448 k-points, 6 steps) to 43 s (40 atoms, 128 k-points, 8 steps) on 16 vCPUs (AMD EPYC), summing to 83 s.", "r²SCAN single point with band energies (10 atoms, 1,176 k-points, bands at 248 k-points, spin-polarised): 15 s on 16 vCPUs (AMD EPYC).", "Together these used 74 vCPU-minutes."]}}